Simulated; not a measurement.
{"formula": "Rb2KMg3H9", "space_group": "R-3m", "property": "relaxed structure and formation energy", "method": {"name": "r²SCAN", "program": "dft", "known_error": "On compounds other than oxides and halides in our tests, it missed measured formation enthalpies by 0.06 eV per atom and volumes by 1.6% on average. Its competing phases and elements may have used any of our builds. Put on one zero, their energies agreed within 0.13 meV per atom in nine of ten, but about one magnetic run in fifty ended in another state."}, "notes": ["A learned potential took the relaxation's first steps, and DFT finished it. No distortion of lower symmetry was looked for, except any that an order of spins or orbitals brings, so the crystal may be unstable against one.", "The hull is built from a list of measured and predicted phases of these elements, in the same method. Most of those were relaxed by a learned potential and then loosely by DFT, which in a few left the potential's cell as it was.", "The formation energy leaves out zero-point energy, which matters with so much hydrogen.", "A label such as Mg1 counts that element's sites, in the structure's order.", "The formation energy is relative to bcc Rb, bcc K, hcp Mg and H₂ molecules.", "Our list of phases has no other structure of this formula, so none was compared.", "The gap in r²SCAN is typically 20 to 30% too narrow, by our tests."], "values": {"formation_energy_eV_per_atom": -0.33, "energy_above_hull_meV_per_atom": 14, "cohesive_energy_eV_per_atom": 2.23, "band_gap_eV": 3.53, "gap_is_direct": false, "least_direct_gap_eV": 4.14, "density_g_per_cm3": 2.19, "volume_Å3_per_atom": 14.76, "magnetic_order": "none", "dimensions_of_bonding": 3, "is_polar": false, "nearest_neighbours_Å": {"Mg–H": 1.97, "K–H": 2.96, "Rb–H": 2.98}, "neighbours": {"Rb": "12 H (6 at 2.98, 3 at 3.04 and 3 at 3.11 Å) [RbH₁₂ anticuboctahedron]", "K": "12 H (6 at 2.96 and 6 at 3.05 Å) [KH₁₂ cuboctahedron]", "Mg1": "6 H at 1.97 Å [MgH₆ octahedron, angles 81 to 99°]", "Mg2": "6 H (3 at 1.97 and 3 at 2.01 Å) [MgH₆ octahedron, angles 79 to 97°]", "H1": "2 Mg at 1.97 Å (180° apart), 2 K at 2.96 Å and 2 Rb at 3.11 Å", "H2": "2 Mg at 1.97 and 2.01 Å (84° apart), 3 Rb (2 at 2.98 and 1 at 3.04 Å) and 1 K at 3.05 Å"}, "shortest_distances_of_other_pairs_Å": {"Mg–Mg": 2.66, "K–Mg": 3.56, "Rb–Mg": 3.57}, "lowest_mixture_of_other_formulas": [{"formula": "RbMgH3", "space_group": "P6_3/mmc", "share_of_atoms": 0.667, "formation_energy_eV_per_atom": -0.337, "structure_is_from": "the Materials Project"}, {"formula": "KMgH3", "space_group": "Pm-3m", "share_of_atoms": 0.333, "formation_energy_eV_per_atom": -0.359, "structure_is_from": "the Materials Project"}], "energy_above_that_mixture_meV_per_atom": 14}, "structure": {"cell": {"a": 5.912, "c": 21.936}, "sites": [["Rb", "6c", 0, 0, 0.2146], ["K", "3a", 0, 0, 0], ["Mg", "3b", 0, 0, 0.5], ["Mg", "6c", 0, 0, 0.3786], ["H", "9e", 0.5, 0, 0], ["H", "18h", 0.1442, 0.8558, 0.5592]], "relaxed_in": "r²SCAN", "before_relaxation": {"source": "a calculated one, made by putting other elements into a structure from the Materials Project or the Crystallography Open Database and relaxing it with the learned potential PET-OMat", "space_group": "R-3m", "cell": {"a": 5.97, "c": 22.113}, "sites": [["Rb", "6c", 0, 0, 0.2144], ["K", "3a", 0, 0, 0], ["Mg", "3b", 0, 0, 0.5], ["Mg", "6c", 0, 0, 0.3787], ["H", "9e", 0.5, 0, 0], ["H", "18h", 0.1439, 0.8561, 0.5591]]}}, "notes_on_the_results": {"notes": ["Through its 6 H, Mg1 shares faces with 2 Mg. Through its 6 H, Mg2 shares a face with 1 Mg, and corners with 3 Mg (Mg–H–Mg 180°). That count leaves out Rb and K.", "No moments survive from a start with parallel spins.", "The band gap is indirect, from the zone-boundary point k = (0.5, 0, 0.5) to the zone-boundary point k = (0, 0, 1.5). The least direct gap lies at the zone-boundary point k = (0.5, 0, 0.5). Here k is in the reciprocal axes of the conventional cell."]}, "run_times": {"relaxation_and_ground_state": ["The learned potential PET-MAD, first guess at the structure, which DFT may not use (15 atoms): 14 s on 4 vCPUs (AMD EPYC).", "r²SCAN single point, 2 runs (15 atoms): 8 s (50 k-points, spin-polarised) and 11 s (196 k-points) on 4 vCPUs (Intel Xeon).", "r²SCAN relaxation (15 atoms, 50 k-points, 5 steps): 7 s on 4 vCPUs (Intel Xeon 6975P-C).", "r²SCAN single point with band energies, 3 runs (15 atoms, 50 k-points): from 5 s (bands at 49 k-points) to 8 s (bands at 28 k-points) on 4 vCPUs (Intel Xeon), summing to 18 s.", "Together these used 3.9 vCPU-minutes."]}}